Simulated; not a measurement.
{"formula": "FeSiO3", "space_group": "Pbca", "property": "the elastic constants, and the bulk, shear and Young's moduli", "method": {"name": "small strains, starting from the crystal as relaxed in r²SCAN", "program": "VASP 6.6.1", "run_in": "r²SCAN", "as_run": ["VASP strained the relaxed crystal, in r²SCAN."], "by_quantity": ["bulk modulus: r²SCAN, Hill's mean"], "in_general": "The cell is strained slightly along each independent direction, its atoms are relaxed, and the elastic constants are read from the stresses, in the ground state's own method and magnetic order. The moduli are Hill's means for a dense polycrystal at 0 K. They say how a perfect crystal gives at first, and nothing of when it yields or breaks. Our DFT code, VASP or ABINIT gives the forces and stresses, and our own scripts fit the constants to them. Outside our DFT code they also relax the atoms, and they correct VASP's stress for its cutoff."}, "notes": ["VASP strained the relaxed crystal, in r²SCAN."], "structure": {"cell": {"a": 5.242, "b": 18.509, "c": 9.027}, "sites": [["Fe", "8c", 0.1254, 0.1251, 0.1569], ["Fe", "8c", 0.117, 0.1231, 0.5036], ["Si", "8c", 0.0579, 0.7237, 0.6607], ["Si", "8c", 0.2169, 0.0258, 0.8332], ["O", "8c", 0.048, 0.6891, 0.1601], ["O", "8c", 0.0636, 0.6845, 0.5014], ["O", "8c", 0.0768, 0.5518, 0.7049], ["O", "8c", 0.1743, 0.1942, 0.7347], ["O", "8c", 0.1938, 0.5646, 0.9837], ["O", "8c", 0.2189, 0.5622, 0.3306]], "relaxed_in": "r²SCAN", "starting_structure": "a measured one from the Crystallography Open Database"}, "values": {"bulk_modulus_in_GPa": 88, "shear_modulus_in_GPa": 53, "Young's_modulus_in_GPa": 132}, "notes_on_the_results": {"notes": ["Elastic constants in GPa (atoms relaxed under strains of about 1%, x along a and y in the plane of a and b): C₁₁ = 150, C₁₂ = 60.0, C₁₃ = 32.4, C₂₂ = 193, C₂₃ = 86.7, C₃₃ = 129, C₄₄ = 54.0, C₅₅ = 62.7, C₆₆ = 57.0.", "A polycrystal, by Hill's mean: bulk modulus 88.3 GPa, shear modulus 52.7 GPa, Young's modulus 132 GPa, Poisson's ratio 0.25."]}, "run_times": {"this_calculation": ["The learned potential PET-OMat, finite-difference Hessian to precondition DFT's relaxation, 7 runs (80 atoms): 32 to 42 s each on 4 vCPUs (Intel Xeon), summing to 4.5 min.", "VASP, r²SCAN relaxation in a fixed cell for the elastic constants, 7 runs (80 atoms, 24 k-points, spin-polarised): from 3.3 h (4 steps) to 6.5 h (7 steps) on 32 vCPUs, summing to 37 h.", "Together these used 1182 vCPU-hours."]}}